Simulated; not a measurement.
{"formula": "HoAuAl", "space_group": "Pnma", "property": "electric field gradients and quadrupole couplings", "method": {"name": "r²SCAN", "program": "our DFT code", "known_error": "These runs use's own PAW data, which differ from the ground state's."}, "notes": ["The gradients are for atoms at rest. Vzz is the tensor's principal value of largest size. A coupling is the size of eQVzz/h, for the isotope's tabulated quadrupole moment Q (Stone, IAEA, INDC(NDS)-0833, 2021).", "Spin–orbit coupling is left out, which can move the gradients at and beside Au. In our tests it moved some heavy elements' by next to nothing, and Bi's in Bi₂Se₃ by over half.", "In our tests on five metals of lanthanides with 4f in the core, each relaxed in both codes, our DFT code's and VASP's gradients at atoms other than the lanthanide and Pt differed by up to a quarter, and small ones and their asymmetries by more.", "Any hyperfine field from the 4f moments of Ho is left out.", "The remaining notes are on the crystal's structure and ground state.", "Ho is calculated as trivalent, with its 4f electrons held in the core, so their moment and levels are left out. Its PAW file is pslibrary's, regenerated with an added f projector that was set by agreement with VASP.", "The ground state's values with spin–orbit coupling are our DFT code's without it, plus the changes that VASP finds in r²SCAN, since our DFT code can't add it with our PAW files that hold 4f electrons in the core."], "caution": "Some of these results are doubtful; see the notes after them.", "structure": {"cell": {"a": 7.147, "b": 4.422, "c": 7.732}, "sites": [["Ho", "4c", 0.0084, 0.25, 0.1977], ["Au", "4c", 0.2858, 0.25, 0.9052], ["Al", "4c", 0.1727, 0.25, 0.5782]], "relaxed_in": "r²SCAN", "starting_structure": "a calculated one from the Materials Project"}, "values": {"sites": {"Ho": {"Vzz_1e21_V_per_m2": null}, "Au": {"Vzz_1e21_V_per_m2": 11.0, "asymmetry": 0.8, "Vzz_axis": "towards a neighbouring Al", "isotope": "197Au", "quadrupole_coupling_size_MHz": 145, "highest_NQR_line_MHz": 80.1}, "Al": {"Vzz_1e21_V_per_m2": 1.76, "asymmetry": 0.23, "isotope": "27Al", "quadrupole_coupling_size_MHz": 6.26, "highest_NQR_line_MHz": 1.86}}}, "ground_state": {"method": "r²SCAN", "program": "our DFT code", "energy_above_hull_meV_per_atom": 0, "magnetic_order_without_4f_moments": "none"}, "notes_on_the_results": {"notes": ["In 10²¹ V/m², Vzz comes out as +7.4 (asymmetry 0.42) at Ho. That isn't given as a value, since the 4f electrons are frozen as a round shell, which leaves out their own gradient.", "By Löwdin's projections in our DFT code, Au's d orbitals hold 9.49 electrons, and dxy + dx²−y² − (dxz + dyz)/2 − dz² is −0.02, with z along the axis of Vzz. These counts move charge from anions to cations, so they compare only between sites with like neighbours, and to about 0.03 electron. A positive imbalance makes Vzz more positive, but uneven p orbitals, which aren't counted, often outweigh it.", "The gradient at Au is less sure than the known error says. Those of linear gold(I) were 11 to 38% too small, and those of square-planar gold(III) up to 1.9 mm/s off, most of all where the measured one is near zero.", "At Al, a coarser mesh of k-points may change the gradient by up to a quarter, or by 0.04 × 10²¹ V/m² where it is small.", "Where the asymmetry is near 1, Vzz's sign and axis say little."]}, "run_times": {"this_property": ["Our DFT code, r²SCAN single point with electric field gradients (12 atoms, 770 k-points): 2.8 min on 4 vCPUs (Intel Xeon).", "Our DFT code, r²SCAN single point with electric field gradients on a coarser k-mesh as a check (12 atoms, 360 k-points): 49 s on 4 vCPUs (Intel Xeon).", "Our DFT code, r²SCAN single point (12 atoms, 360 k-points): 29 s on 4 vCPUs (AMD EPYC).", "Together these used 16 vCPU-minutes."]}}